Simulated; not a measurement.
{"formula": "Ag2CoBr4", "space_group": "I-42m", "property": "band gap", "method": {"name": "HSE06, without phonons or spin–orbit coupling", "program": "dft", "known_error": "In our tests on 44 magnetic insulators of 3d metals, HSE06 missed the measured gap, mostly an edge of absorption, by 0.7 eV on average, and was usually too wide."}, "notes": ["Whether the gap is direct is judged in the zone of the magnetic cell, which is twice as large as the crystal's primitive cell and folds its bands.", "Excitations within a partly filled d shell can absorb light far below this gap.", "The remaining notes are on the crystal's structure and ground state.", "r²SCAN+U+rVV10 can choose the wrong magnetic order, or give one to a crystal that really has none."], "caution": "The crystal's structure or ground state is in some doubt; see the notes after the results.", "structure": {"cell": {"a": 6.871, "c": 7.975}, "sites": [["Ag", "4c", 0, 0.5, 0], ["Co", "2a", 0, 0, 0], ["Br", "8i", 0.2157, 0.2157, 0.1555]], "relaxed_in": "r²SCAN+U+rVV10 (U = 2.3 eV on Co)", "starting_structure": "a calculated one from the Alexandria database"}, "values": {"band_gap_eV": 3.17, "gap_type": "direct", "least_direct_gap_eV": 3.17, "sizes_of_the_largest_moments_within_atomic_spheres_μB": {"Co": 2.61}}, "ground_state": {"method": "r²SCAN+U+rVV10", "program": "dft", "energy_above_hull_meV_per_atom": 63, "band_gap_eV": 2.38, "magnetic_order": "antiferromagnetic"}, "notes_on_the_results": {"notes": ["The remaining notes are on the crystal's structure and ground state.", "The crystal's relaxation moved far from the starting structure."]}, "run_times": {"this_property": ["HSE06 single point with band energies (14 atoms, 3×3×3 k-mesh, bands at 6 k-points, spin-polarised): 59 s on 16 vCPUs (Intel Xeon)."]}}